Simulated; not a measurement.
{"formula": "SrCu2O2", "space_group": "I4_1/amd", "property": "a calculation that gave no result", "of": "the paramagnet's gap, local moments and mass enhancement, from its d electrons' repulsion", "method": {"name": "DFT+DMFT, starting from the crystal as relaxed in r²SCAN", "program": "Quantum ESPRESSO 7.5", "settings": {"double_counting": "following", "kelvin": 600, "anion_u": true}, "in_general": "Dynamical mean-field theory solves open d shells' density–density repulsion by quantum Monte Carlo, without magnetic order, spin–orbit coupling or correlations between atoms. It starts from DFT, with a fixed U lowering anions' p levels. U is from linear response (±0.5 eV), and J 70% of the atom's. Gaps are mostly within 1 eV of measurement (Fe₂O₃'s is nearly doubled), γ within about threefold. Some Mott insulators stay metallic. Its bands are r²SCAN's, or PBEsol's if that loop fails, lets a d count run away or loses a high spin. In our tests its gaps on r²SCAN's and PBEsol's bands differed by up to about 0.8 eV, either way. On r²SCAN's its γ was lower in 9 of 10 metals, typically by 15%, and so further below measurement in 8. On r²SCAN's bands over a third of the high-spin oxides of Mn, Fe and Co didn't settle, and so got no values. On PBEsol's, the fluoride MnF₂'s gap is 2 to 4 eV too narrow. Quantum ESPRESSO gives the bands and U. TRIQS gives the orbitals and lattice sums, and w2dynamics the Monte Carlo, which TRIQS repeats. Our own scripts run the loop, fit the self-energy, and derive gaps, masses and γ."}, "notes": ["Its times may leave out other runs that it had begun."], "structure": {"origin_choice": 2, "cell": {"a": 5.459, "c": 9.795}, "sites": [["Sr", "4a", 0, 0.75, 0.125], ["Cu", "8d", 0, 0, 0.5], ["O", "8e", 0, 0.25, 0.1251]], "relaxed_in": "r²SCAN", "starting_structure": "a calculated one from the Materials Project"}, "notes_on_the_results": {"notes": ["In PBEsol without spin, the d shell of Cu has under 0.25 states in the nearest 1.5 eV of the filled bands or of the empty ones. That is this method's cut-off, so it finds no open shell to correlate."]}, "run_times": {"this_calculation": ["Quantum ESPRESSO, PBEsol ground state with its orbital projections (10 atoms): 45 s on 16 vCPUs (Intel Xeon)."]}}